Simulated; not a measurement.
{"formula": "Gd2H2Br3Cl", "space_group": "P3m1", "property": "orbital make-up of the electronic states", "method": {"name": "r²SCAN+rVV10, with Löwdin's projections of the states", "program": "our DFT code", "known_error": "In our tests on 61 crystals, our DFT code and VASP agreed within 0.05 eV on a centre and 1 point on a share nine times in ten, but another choice of orbitals often changes a share by 10 to 60% of itself, and typically moves a centre by 0.1 eV, or by 0.3 for an early metal's d and 0.7 for a metal's p."}, "notes": ["Our DFT code projects the states on free atoms' orbitals, made orthogonal by Löwdin's method, and our own script averages over energy, so counts and shares are approximate.", "A shell's centre is the mean energy of the middle 80% of its filled states, over all its element's atoms, and its marks are the means around their 10% and 90% points. Its count includes its share of the bonds, so a formally empty shell has one too.", "r²SCAN puts Gd's filled 4f states about 3 eV too high, and its empty ones too low.", "Energies are from the valence-band top, and states are counted down to −12 eV, or −17 for Gd 5d, Br 4p and Cl 3p. A shell may have gaps between its marks, so its centre is a mean and needn't be a level. Weight in a distant band can pull a mark far out, and the centre too.", "The shares of the highest filled and the lowest empty state are means over any states that are degenerate with them. Those within 0.3 eV can differ, since a flatter band nearby can outweigh that state.", "The rest of the states lies in shells that aren't named, such as most elements' outer s, or in no orbital, as between the atoms. Most metals' empty p shells aren't projected on, so their neighbours' counts and shares take in part of that weight.", "The d shell of Gd is wide enough to take in part of the neighbours' states, so its weight in the filled states can be too high.", "These states are calculated without spin–orbit coupling, which would split Br 4p and Gd 4f.", "The remaining notes are on the crystal's structure and ground state.", "The gap of a halide in r²SCAN+rVV10 is typically 25 to 35% too narrow, by our tests.", "r²SCAN+rVV10 can choose the wrong magnetic order, or give one to a crystal that really has none."], "values": {"filled_shells": {"Gd 5d": {"electrons_per_atom": 1.9, "centre_eV": null, "lower_mark_eV": null, "upper_mark_eV": -0.8}, "Gd 4f": {"electrons_per_atom": 7.1, "centre_eV": -3.64, "lower_mark_eV": -3.8, "upper_mark_eV": -3.4}, "H 1s": {"electrons_per_atom": 1.2, "centre_eV": -2.03, "lower_mark_eV": -4.1, "upper_mark_eV": -0.5}, "Br 4p": {"electrons_per_atom": 5.3, "centre_eV": -1.91, "lower_mark_eV": -3.4, "upper_mark_eV": -0.9}, "Cl 3p": {"electrons_per_atom": 5.4, "centre_eV": -2.7, "lower_mark_eV": -3.9, "upper_mark_eV": -1.5}}, "shares_within_0.3_eV_of_the_valence_band_top_percent": {"Br 4p": 53, "H 1s": 26, "Gd 5d": 12, "Gd 4f": 5, "Cl 3p": 2, "the rest": 1}, "shares_within_0.3_eV_of_the_conduction_band_bottom_percent": {"Gd 4f": 96, "Gd 5d": 2, "Br 4p": 1, "the rest": 1}, "shares_of_the_highest_filled_state_percent": {"Br 4p": 48, "H 1s": 31, "Gd 4f": 7, "Cl 3p": 6, "Gd 5d": 5, "the rest": 2}, "shares_of_the_lowest_empty_state_percent": {"Gd 4f": 94, "Gd 5d": 4, "the rest": 2}}, "structure": {"cell": {"a": 3.843, "c": 13.713}, "sites": [["Gd", "1a", 0, 0, 0], ["Gd", "1a", 0, 0, 0.4882], ["H", "1b", "1/3", "2/3", 0.4896], ["H", "1c", "2/3", "1/3", -0.0001], ["Br", "1b", "1/3", "2/3", 0.1403], ["Br", "1b", "1/3", "2/3", 0.8596], ["Br", "1c", "2/3", "1/3", 0.6292], ["Cl", "1c", "2/3", "1/3", 0.3622]], "relaxed_in": "r²SCAN+rVV10", "starting_structure": "a calculated one from the Open Quantum Materials Database"}, "ground_state": {"method": "r²SCAN+rVV10", "program": "our DFT code", "energy_above_hull_meV_per_atom": 0, "magnetic_order": "antiferromagnetic"}, "notes_on_the_results": {"notes": ["Part of Gd 5d lies far down, among the s bands, which pull its lower mark down to −10.2 eV, and can pull its centre too, which comes out at −2.63 eV, so neither is given as a value."]}, "run_times": {"this_property": ["Our DFT code, r²SCAN+rVV10 single point with density of states (16 atoms, 84 k-points, 540-point k-mesh for the density of states, spin-polarised): 5.0 min on 16 vCPUs (Intel Xeon)."]}}